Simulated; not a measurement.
{"formula": "EuAtBr", "space_group": "Pnma", "property": "refractive index and optical absorption", "method": {"name": "r²SCAN+rVV10 by independent particles, moved to HSE06's gap, without excitons, local fields, phonons or spin–orbit coupling", "program": "dft", "known_error": "We have no test on magnets, and in our tests on 54 other crystals with direct gaps over 1.2 eV, it missed the refractive index measured below the gap by 3% on average."}, "notes": ["Spin–orbit coupling, which is left out, may change the gap and this spectrum.", "The onsets share the error of HSE06's gap. In our tests on three rock-salt chalcogenides of divalent europium, HSE06's gap was 1 to 1.5 eV narrower than the measured one, and we have no test on its other compounds.", "The remaining notes are on the crystal's structure and ground state.", "Rough estimates, from structures that learned potentials relaxed, put some other structures of this formula higher, and DFT didn't calculate them.", "Nearly all the compounds of At from which the hull is built are copies of like elements' compounds, so a missing competing phase is likelier than usual.", "r²SCAN can make the volume of a compound of divalent Eu 5% too small. Spin–orbit coupling, left out unless a result names it, is strong in At. In our r²SCAN tests it raised four astatides' formation energies by 0.2 eV per At atom, lowered KAtF₄'s by as much, and narrowed the astatides' gaps by up to 0.9 eV.", "r²SCAN puts europium's filled 4f states too high, so the real gap may be much wider than r²SCAN's.", "The ground state's two gaps alone don't show whether spin–orbit coupling has inverted the bands.", "With spin–orbit coupling a gap in r²SCAN+rVV10 is usually too narrow, unless the bands are inverted, so it needn't be nearer the real one than the gap without.", "r²SCAN+rVV10 can choose the wrong magnetic order, or give one to a crystal that really has none."], "caution": "Some of these results are doubtful; see the notes after them.", "structure": {"cell": {"a": 8.484, "b": 4.818, "c": 9.801}, "sites": [["Eu", "4c", 0.22, 0.25, 0.1274], ["At", "4c", 0.4736, 0.25, 0.8331], ["Br", "4c", 0.3555, 0.25, 0.4357]], "relaxed_in": "r²SCAN+rVV10", "starting_structure": "a guess, made by putting other elements into another crystal's structure, with its cell estimated from like compounds, by learned potentials and a fit to DFT's volumes"}, "values": {"refractive_index_at_long_wavelengths": 2.09, "electronic_permittivity": 4.37, "refractive_index_at_589_nm": 2.15, "refractive_index_at_589_nm_by_polarisation": {"along a": 2.15, "along b": 2.16, "along c": 2.14}, "birefringence_at_long_wavelengths": 0.02, "birefringence_at_589_nm": 0.024, "abbe_number": 23, "onset_of_direct_absorption_at_1_per_μm_eV": 3.34, "onset_above_band_gap_eV": 0.22, "onset_of_direct_absorption_at_10_per_μm_eV": 4.13, "direct_absorption_at_589_nm_per_μm": 0, "efficiency_of_an_ideal_solar_cell_0.5_μm_thick_by_direct_absorption_percent": 2.1}, "ground_state": {"method": "r²SCAN+rVV10", "program": "dft", "energy_above_hull_meV_per_atom": 0, "magnetic_order": "ferromagnetic"}, "notes_on_the_results": {"notes": ["Every transition is moved up by 1.98 eV, which makes the least direct gap 3.12 eV, as in HSE06. That is also its band gap.", "The transition across r²SCAN+rVV10's least direct gap, at Γ, is weak: its Kane energy 2|p|²/m is 0.20 eV, as a mean over polarisations (0.17 along a, 0.29 along b and 0.12 along c). That is summed over the 22 transitions within about 0.03 eV of the lowest. The first transition at that point whose mean Kane energy is 1 eV or more lies 2.45 eV higher.", "Some polarisation reaches 1 per μm at 3.25 eV, and at 3.50 eV all of them do, a spread of 0.25 eV. By axis, it is first reached at 3.40 eV along a, 3.25 eV along b and 3.50 eV along c.", "Up to 10 eV, the mean ε₂, smoothed by 0.1 eV, has peaks of 1.7 at 4.4 eV and 9.8 at 7.8 eV.", "Sunlight (AM1.5G) offers 1.3 mA/cm² above the band gap of 3.12 eV, of which a film 500 nm thick on a mirror, with no reflection at its front, absorbs 0.8. With only the radiative loss of a perfect absorber with that gap, a film's efficiency would be 2.1%. That is as uncertain as the absorption near the edge.", "The shift exceeds the gap that it corrects, so the strength of the absorption near the edge is uncertain. Where that absorption is strong, the index is uncertain too, even at long wavelengths. In a magnet one shift for all transitions is crude, and those within an ion's own shell, which colour many such crystals, are missing. With At, spin–orbit coupling could lower the edge by anything from almost nothing to about 1.2 eV, and no value from this spectrum is corrected for that. If p, d or f levels of At form a band edge, spin–orbit coupling mixes them, which can brighten a weak or forbidden transition, though not one that parity forbids, and can shrink the spread between polarisations. r²SCAN+rVV10 misplaces the f levels of Eu, so the transitions from or to them are unreliable."]}, "run_times": {"this_property": ["HSE06 single point with band energies (12 atoms, 45 k-points, bands at 7 k-points, spin-polarised): 66 s on 16 vCPUs (AMD EPYC).", "r²SCAN+rVV10 single point with independent-particle optics, 2 runs (12 atoms, 112 k-points, spin-polarised): 42 s (1 k-point for the optics, 69 empty bands) and 7.4 min (117 empty bands, k·p interpolation between the k-points) on 16 vCPUs (AMD EPYC).", "Together these used 2.5 vCPU-hours."]}}